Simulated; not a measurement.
{"material": "amorphous Co₈₀B₁₁Si₉", "nominal_atomic_percent": {"B": 11.0, "Co": 80.0, "Si": 9.0}, "how_its_cells_were_made": "The learned potential PET-OMat-S 1.0 cooled 4 melts of about 100 atoms (starting temperature 2500 to 2800 K) at 70 to 76 K/ps, with its pressure corrected to DFT's, to 45% of their starting temperature, and then to 300 K in a few ps. VASP, in r²SCAN at one k-point, with collinear spin from a ferromagnetic start, then relaxed each glass's atoms and volume at 0 K. So fast a quench leaves more disorder than a real glass has, and the composition may really crystallise or unmix.", "cell": "Number 4 of 4. One cell's values scatter about the glass's.", "atoms_in_the_cell": {"B": 11, "Co": 81, "Si": 9}, "structure": {"method": "A learned potential's quench, relaxed in r²SCAN by VASP.", "cubic_cell_side_angstrom": 10.117, "positions_angstrom": {"B": [[9.94, 6.88, 0.68], [4.99, 5.74, 2.2], [5.91, 1.97, 5.76], [3.71, 10.11, 0.78], [3.77, 9.92, 4.7], [6.66, 8.78, 5.77], [8.4, 2.21, 8.48], [7.69, 4.35, 0.64], [1.82, 8.11, 7.5], [4.18, 9.65, 7.87], [0.7, 3.91, 6.2]], "Co": [[8.28, 8.97, 4.33], [3.86, 6.55, 0.69], [4.96, 1.9, 1.4], [8.99, 2.87, 0.15], [3.4, 4.11, 1.29], [7.17, 0.92, 0.41], [7.97, 4.48, 8.68], [1.26, 5.36, 4.99], [3.47, 1.82, 5.41], [1.82, 0.61, 4.18], [7.92, 6.36, 0.26], [8.57, 7.09, 2.69], [5.12, 3.81, 2.97], [5.78, 9.7, 1.58], [2.94, 2.33, 2.83], [9.96, 5.57, 9.1], [2.18, 7.29, 5.75], [7.74, 6.68, 7.92], [1.03, 2.88, 1.27], [5.91, 9.46, 3.92], [6.58, 7.23, 3.96], [5.74, 4.85, 0.48], [4.8, 5.83, 4.26], [3.47, 5.26, 8.94], [7.28, 3.04, 6.88], [0.81, 6.96, 2.46], [1.58, 5.57, 7.51], [7.04, 8.74, 9.54], [7.15, 2.96, 4.12], [0.79, 1.41, 9.33], [1.6, 7.29, 9.35], [2.9, 1.79, 0.22], [9.23, 5.1, 3.99], [8.22, 8.95, 1.43], [8.31, 9.05, 7.1], [0.57, 9.56, 7.99], [5.16, 3.8, 5.56], [9.49, 4.97, 1.49], [2.58, 9.53, 9.25], [5.86, 6.5, 6.44], [4.47, 8.04, 5.39], [1.62, 5.53, 0.73], [4.97, 2.32, 7.46], [10.09, 7.3, 7.06], [9.21, 5.15, 6.63], [2.58, 8.36, 1.43], [0.46, 8.96, 0.59], [0.01, 3.28, 7.94], [9.2, 1.15, 6.95], [2.6, 3.53, 6.84], [7.68, 0.76, 2.87], [9.09, 3.07, 5.45], [9.25, 2.96, 2.83], [3.68, 7.48, 7.78], [5.85, 8.58, 7.62], [6.88, 0.79, 7.86], [4.62, 8.52, 9.92], [5.13, 0.16, 6.14], [1.08, 2.86, 4.48], [2.74, 9.61, 6.44], [3.16, 4.07, 4.35], [9.25, 7.98, 9.15], [0.03, 9.34, 2.97], [7.05, 2.83, 1.79], [8.87, 0.24, 9.26], [2.94, 6.1, 2.89], [5.63, 4.68, 7.87], [7.19, 4.98, 5.22], [2.3, 8.48, 3.83], [1.71, 0.49, 1.73], [7.41, 0.76, 5.43], [8.17, 7.07, 5.62], [0.35, 9.4, 5.64], [3.77, 0.08, 2.75], [5.28, 1.59, 3.86], [4.47, 7.89, 2.86], [2.99, 1.38, 7.99], [4.97, 0.68, 9.38], [7.12, 5.19, 2.57], [6.58, 2.78, 9.36], [6.23, 7.3, 1.45]], "Si": [[3.68, 5.55, 6.36], [1.27, 1.46, 6.46], [9.54, 1.06, 4.38], [9.55, 0.99, 1.38], [1.29, 4.47, 2.83], [4.37, 3.23, 9.45], [5.68, 6.65, 9.12], [0.1, 7.39, 4.58], [1.76, 3.73, 9.32]]}}, "density": {"method": "The volume that VASP's r²SCAN gave after the learned potential's quench.", "known_error": "Against 31 measured amorphous metals it was 3% high on average, and its root-mean-square error in a change was 9%.", "g_per_cm3": 8.25}}